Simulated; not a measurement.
{"formula": "YAuSnSe3", "space_group": "Pnma", "property": "spin–orbit splittings at the band edges", "method": {"name": "r²SCAN with spin–orbit coupling", "program": "dft", "known_error": "In our tests on 11 semiconductors with no atom heavier than tellurium, r²SCAN's split-off energies were typically 5% under the measured ones (in Carrier and Wei, arXiv:cond-mat/0403409), while its gaps are usually too narrow, and its spin splittings have had only one test against measurement (Sakano et al., arXiv:1205.3005)."}, "notes": ["The bands, and so the gap, were made self-consistent with spin–orbit coupling, with no atom moved.", "The crystal has an inversion, which with time reversal keeps every level twofold, so no band's spins are split.", "Coordinates of k are in the reciprocal axes of the conventional cell."], "caution": "The crystal's structure or ground state is in some doubt; see the notes after the results.", "structure": {"cell": {"a": 10.211, "b": 4.11, "c": 15.021}, "sites": [["Y", "4c", 0.1735, 0.25, 0.0326], ["Au", "4c", 0.1961, 0.25, 0.3473], ["Sn", "4c", 0.502, 0.25, 0.7951], ["Se", "4c", 0.144, 0.25, 0.5049], ["Se", "4c", 0.3099, 0.25, 0.2049], ["Se", "4c", 0.4915, 0.25, 0.6107]], "relaxed_in": "r²SCAN+rVV10", "starting_structure": "a calculated one from the Open Quantum Materials Database"}, "values": {"r²SCAN_gap_without_the_coupling_eV": 0.31, "r²SCAN_gap_with_the_coupling_eV": 0.27, "valence_top_at": "Γ", "conduction_bottom_at": "near k = (0.01, 0.47, 0.01)", "valence_spin_splitting_meV": 0, "valence_spin_splitting_coefficient_α_eV_Å": 0, "conduction_spin_splitting_meV": 0, "conduction_spin_splitting_coefficient_α_eV_Å": 0}, "ground_state": {"method": "r²SCAN+rVV10", "program": "dft", "energy_above_hull_meV_per_atom": 43, "magnetic_order": "none"}, "notes_on_the_results": {"notes": ["Without the coupling, neither edge is a threefold level that lies clear of the other bands, so no split-off energy is given.", "The remaining notes are on the crystal's structure and ground state.", "The crystal's relaxation moved far from the starting structure.", "In r²SCAN+rVV10, a gap as narrow as this crystal's is often half the real one, or less."]}, "run_times": {"this_property": ["r²SCAN single point (24 atoms, 16 k-points): 25 s on 4 vCPUs (Intel Xeon).", "r²SCAN single point (24 atoms, 60 k-points): 21 s on 16 vCPUs (Intel Xeon).", "r²SCAN single point with band energies, 3 runs (24 atoms, 32 k-points): from 13 s (bands at 7 k-points) to 33 s (bands at 65 k-points) on 16 vCPUs (AMD EPYC), summing to 63 s.", "r²SCAN+SOC single point with band energies (24 atoms, 32 k-points, with a search for the band edges over many further k-points): 43 s on 16 vCPUs (AMD EPYC).", "Together these used 36 vCPU-minutes."]}}